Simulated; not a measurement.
{"formula": "SrPtOsO6", "space_group": "P312", "property": "effective masses", "method": {"name": "r²SCAN without spin–orbit coupling or phonons, as the bare bands' conductivity masses, averaged over each edge's carriers at 300 K", "program": "The DFT code and BoltzTraP2 26.3.1"}, "notes": ["A carrier's mass is the harmonic mean over directions.", "The distance to the next band is the least at one k-point, among the states within 0.1 eV of the edge.", "The masses are averaged over magnetic domains.", "A density-of-states mass is that of one band with both spins which would hold as many carriers.", "Spin–orbit coupling on its heavy atoms can change the masses markedly.", "The moments are held in their order, which a real crystal may have lost at 300 K. Another order, even of nearly the same energy, can halve or double a heavy mass.", "Coordinates of k are in the reciprocal axes of the conventional cell.", "The remaining notes are on the crystal's structure and ground state.", "The ground state's two gaps alone don't show whether spin–orbit coupling has inverted the bands.", "The magnetic orders were compared without spin–orbit coupling, which is strong on Os, and can change which is lowest.", "r²SCAN can choose the wrong magnetic order, or give one to a crystal that really has none."], "caution": "Some of these results are doubtful; see the notes after them.", "values": {"electron_mass_mₑ": 3.2, "electron_masses_by_direction_mₑ": {"in the ab plane": 2.2, "along c": 29}, "electron_density_of_states_mass_mₑ": 2.7, "effective_density_of_conduction_states_at_300_K_per_cm3": 1.1e+20, "conduction_bottom_at": "A", "distance_to_the_next_conduction_band_of_its_spin_eV": 2.16, "distance_to_the_conduction_bottom_of_the_other_spin_eV": 0.66, "hole_mass_mₑ": 5.9, "hole_masses_by_direction_mₑ": {"in the ab plane": 5.4, "along c": 7.2}, "hole_density_of_states_mass_mₑ": 6.6, "effective_density_of_valence_states_at_300_K_per_cm3": 4.3e+20, "valence_top_at": "near k = (0.23, 0.23, 0.11)", "distance_to_the_next_valence_band_of_its_spin_eV": 0.16, "distance_to_the_valence_top_of_the_other_spin_eV": 0.55}, "structure": {"cell": {"a": 5.267, "c": 5.267}, "sites": [["Sr", "1a", 0, 0, 0], ["Pt", "1d", "1/3", "2/3", 0.5], ["Os", "1f", "2/3", "1/3", 0.5], ["O", "6l", 0.3809, 0.0105, 0.2992]], "relaxed_in": "r²SCAN", "starting_structure": "a calculated one from the Alexandria database"}, "ground_state": {"method": "r²SCAN", "program": "dft", "energy_above_hull_meV_per_atom": 25, "magnetic_order": "ferromagnetic", "kind_of_order_is_decided_in_this_method": false}, "notes_on_the_results": {"notes": ["HSE06 puts the valence top at M, so the holes' masses may differ from these.", "The gap of these bands, 0.13 eV, is well under HSE06's, 1.18, but HSE06 can overstate the gaps of such compounds, so either may be the nearer.", "The real crystal may be a metal, without these band edges.", "The remaining notes are on the crystal's structure and ground state.", "The magnetic order is undecided, since the lowest states are too close to rank with confidence.", "A distortion to a lower symmetry strains the crystal by up to 0.9% and shifts atoms by up to 0.05 Å, which is averaged out in the structure that is given.", "Without a U, the gap in r²SCAN of a compound with moments on an open d shell can be several times too narrow."], "on_the_method": {"known_error": "We have no test on magnets or on bands as narrow as its electrons' and holes', whose masses depend strongly on the functional, and whose real carriers often hop as small polarons."}}, "run_times": {"this_property": ["r²SCAN single point with band energies, 6 runs (9 atoms, 300 k-points, spin-polarised): from 6 s (bands at 1 k-point) to 44 s (bands at 320 k-points) on 16 vCPUs, summing to 2.2 min.", "BoltzTraP2, band interpolation and Boltzmann transport (9 atoms, 3 bands, 404 irreducible k-points): 8 s on 4 vCPUs (AMD EPYC).", "Together these used 35 vCPU-minutes."]}}